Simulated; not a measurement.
{"formula": "ZnTe", "space_group": "F-43m", "property": "doping limits", "method": {"name": "r²SCAN+rVV10 supercells of the charged native defects, at one k-point, corrected for their size, and set against HSE06's band edges", "program": "VASP 6.6.1, with our DFT code for the band edges and the permittivity, and pydefect 0.10.1 for the correction", "known_error": "Where two crystals' limits differed by 0.75 eV or more, the one with the lower value had reached the higher measured carrier density in 26 of 26 p-type pairs, mostly against three oxides, and 36 of 47 n-type ones, and in wide gaps the limits can be too hopeful by 0.7 eV or more."}, "notes": ["A limit is the Fermi level at which the first of these native defects costs nothing, and says nothing of whether a dopant dissolves or is shallow.", "The remaining notes are on the crystal's structure and ground state.", "The gap in r²SCAN+rVV10 is typically 20 to 30% too narrow, by our tests.", "With spin–orbit coupling a gap in r²SCAN+rVV10 is usually too narrow, so it needn't be nearer the real one than the gap without."], "values": {"host_band_gap_eV": 2.32, "p_type_limit_above_valence_band_eV": -0.61, "n_type_limit_below_conduction_band_eV": 0.52, "growth_for_these_limits": "the best for each doping"}, "structure": {"cell": {"a": 6.082}, "sites": [["Zn", "4a", 0, 0, 0], ["Te", "4c", 0.25, 0.25, 0.25]], "relaxed_in": "r²SCAN+rVV10", "starting_structure": "a calculated one from the Materials Project"}, "ground_state": {"method": "r²SCAN+rVV10", "program": "our DFT code", "energy_above_hull_meV_per_atom": 0, "magnetic_order": "none"}, "notes_on_the_results": {"notes": ["The limits are from vacancies of Zn and Te; interstitial Zn and Te; the antisites Te on Zn and Zn on Te. Net charges are in brackets, with any spin. With its electrons paired, each is taken at its usual charges, or, if it has none, at growing charges of both signs, up to one that is too great for it, and beyond 4 only as far as its ions' full charges lead. Unpaired electrons are tried where one of those states has a level for them. A listed state needn't be the defect's stable one anywhere in the gap, and at a high charge may include carriers that the host traps beside it. The supercell has 54 atoms, and its images lie 12.9 Å apart. There, at one mean-value k-point, away from Γ, VASP relaxed 32 defect structures with PBEsol, and then, with r²SCAN+rVV10, each defect's best at each charge that it held. A relaxation stops, often at its first step in the second functional, once it is predicted to gain under 4 meV more in the first or 8 meV in the second, and that gain is counted. One that runs out of steps may have up to 50 meV left. The size correction (after Kumagai and Oba) uses a static permittivity of 10.3.", "Aligned by the mean electrostatic potential, HSE06's valence-band top lies 0.26 eV below r²SCAN+rVV10's, and its conduction-band bottom 0.22 eV above r²SCAN+rVV10's, whose gap is 1.84 eV with the supercell's settings. These values leave out spin–orbit coupling, which narrows the ground state's gap by 0.28 eV. The chemical potentials are bounded by the crystal's competing phases, calculated in our DFT code with r²SCAN+rVV10 at 0 K. Any lower form of its own formula is ignored.", "p-type limit: −0.61 eV, counted from the valence-band top into the gap, and so inside the band. Only with the Fermi level there would interstitial Zn (2+) and Te on Zn (2+) cost nothing. This is in the growth that favours p-type doping most, with chemical potentials, counted from the elements at 0 K, of −1.00 eV for Zn and −0.07 eV for Te.", "In that growth, with the Fermi level at the valence-band top, the formation energies, in the order in which the donors would pin it, are 1.22 eV for interstitial Zn (2+), 1.22 eV for Te on Zn (2+), 1.81 eV for the Te vacancy (2+), 1.34 eV for Te on Zn (+, spin 1/2), 3.22 eV for Zn on Te (2+), 2.34 eV for interstitial Zn (+, spin 1/2), 3.03 eV for the Te vacancy (+, spin 1/2) and 3.87 eV for Zn on Te (+, spin 1/2). Interstitial Zn (2+) has 4 Te at 2.66 to 2.69 Å and 6 Zn at 3.12 to 3.16 Å.", "n-type limit: 0.52 eV, counted from the conduction-band bottom into the gap. With the Fermi level there, the Zn vacancy (2−) costs nothing. This is in the growth that favours n-type doping most, with chemical potentials, counted from the elements at 0 K, of 0.00 eV for Zn and −1.07 eV for Te, in equilibrium with elemental Zn.", "In that growth, with the Fermi level at the conduction-band bottom, the formation energies, in the order in which the acceptors would pin it, are −1.04 eV for the Zn vacancy (2−), 1.04 eV for the Te vacancy (3−, spin 1/2), 1.68 eV for Zn on Te (4−), 0.90 eV for the Te vacancy (2−), 1.03 eV for Zn on Te (2−), 1.56 eV for Zn on Te (3−, spin 1/2), 1.82 eV for Zn on Te (−, spin 1/2), 2.00 eV for the Te vacancy (−, spin 1/2), 4.52 eV for interstitial Te (2−) and 4.31 eV for interstitial Te (−, spin 1/2). Where a defect costs more at a greater charge, by these energies it never takes that charge with the Fermi level in the gap. Around the Zn vacancy (2−), its 4 nearest Te (at first 2.63 Å away) move about 0.15 Å inwards.", "Te on Zn (4+), Te on Zn (3+), Zn on Te (4+), Zn on Te (3+) and the Zn vacancy (−) are left out, since each doesn't hold that charge here, and takes electrons from the valence band or from distant atoms. Whether a defect holds a charge was tested only in PBEsol or r²SCAN, so a state that is left out might be held with the Fermi level between r²SCAN's band edge and HSE06's. The p-type limit lies beyond r²SCAN's own band edge, so such a state could pin the Fermi level sooner.", "The remaining notes are on the crystal's structure and ground state.", "The crystal's relaxation began in space group P3_1 with 6 atoms in the primitive cell, and ended within 0.03 Å of the higher symmetry of space group F-43m."]}, "run_times": {"this_property": ["Our DFT code, r²SCAN single point, 2 runs (2 atoms): 4 s (6×6×6 k-mesh) and 6 s (9×9×9 k-mesh) on 4 vCPUs.", "Our DFT code, r²SCAN single point with band energies, 3 runs (2 atoms): from 5 s (7×7×7 k-mesh, bands at 4 k-points) to 7 s (6×6×6 k-mesh, bands at 45 k-points) on 4 vCPUs (AMD EPYC), summing to 18 s.", "Our DFT code, HSE06 single point with band energies (2 atoms, 6×6×6 k-mesh, bands at 3 k-points): 13 s on 16 vCPUs (AMD EPYC).", "Our DFT code, r²SCAN DFPT Γ-point phonons, permittivity and Born charges with their ground state (2 atoms, 7×7×7 k-mesh, further k-points of its own for the field's response): 16 s on 4 vCPUs (AMD EPYC).", "pydefect, finite-size charge corrections, 50 runs: 2 to 3 s each on 4 vCPUs (Intel Xeon), summing to 1.9 min.", "Its runs, timed or not, include those on the perfect crystal, and any on an element, but not those behind its hull of competing phases."]}}